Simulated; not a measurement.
{"formula": "LaMgAu4Sn2", "space_group": "R-3m", "property": "optical response and colour of a metal", "method": {"name": "r²SCAN", "program": "dft", "known_error": "In our tests on 21 metals, its reflectance near 633 nm missed the measured one by 4 percentage points in the median, but by 19 to 28 in copper, TiN and AuAl₂, and in an earlier test by 38 in VN."}, "notes": ["The spectrum is that of independent particles, without local fields or spin–orbit coupling. The free electrons' damping isn't calculated, but taken as 0.1 eV. The transitions between bands are smeared by 0.1 eV, and their lifetimes, which would smooth peaks and dips, are left out.", "A reflectance is a flat surface's at normal incidence, and the colour is that of its mirror reflection in daylight. They and ε are means over polarisations. The film is free-standing and has that mean ε, and the sunlight is AM1.5G. The sphere is far smaller than the wavelength, and a value for a range is a mean over photon energy. The dip is the lowest clear local minimum from 390 to 750 nm, and its place is only rough.", "r²SCAN puts the filled d bands of Au too high, so any transitions from them begin too low, in a true metal by some tenths of an eV. r²SCAN misplaces the f levels of La, so the transitions from or to them are unreliable.", "The lowest plasmon is taken as the first energy at which ε₁ rises through zero with an ε₂ under 2, or under 5 if that zero is sharp. The strongest peak of energy loss can lie far higher. Over 8 eV ε₁ often grazes zero, so the plasmon can be many eV wide, and another zero could have counted. Its energy hasn't been tested against measurement."], "values": {"unscreened_plasma_energy_of_free_electrons_eV": 4.31, "least_unscreened_plasma_energy_over_polarisations_eV": 3.65, "polarisation_of_plasmon_and_onset": "across c", "lowest_plasmon_eV": 12.06, "interband_onset_eV": null, "reflectance_percent": {"450 nm": 56, "550 nm": 60, "633 nm": 63, "650 nm": 63}, "permittivity_at_633_nm": {"ε1": -6.4, "ε2": 21}, "dip_in_reflectance": {"wavelength_nm": 470, "reflectance_percent": 56}, "interband_ε2": {"0.5 eV": 99, "0.75 eV": 74, "1 eV": 50, "1.25 eV": 38, "1.5 eV": 27, "2 eV": 21, "3 eV": 15, "5 eV": 5.5}, "plasmonic_quality_−ε1/ε2_at_633_nm": 0.31, "colour_CIELAB": {"L*": 82, "a*": 2, "b*": 4, "C*": 4}, "sunlight_absorbed_by_an_opaque_piece_percent": 33, "daylight_through_a_10_nm_film_percent": 23, "width_of_hyperbolic_range_eV": 0.0, "absorption_of_a_small_sphere_in_water_um2_per_um3": {"400 to 700 nm": 16, "700 to 1350 nm": 3.8}, "mean_interband_ε2_from_800_to_2500_nm": 56}, "structure": {"cell": {"a": 4.742, "c": 26.677}, "sites": [["La", "3a", 0, 0, 0], ["Mg", "3b", 0, 0, 0.5], ["Au", "6c", 0, 0, 0.142], ["Au", "6c", 0, 0, 0.3951], ["Sn", "6c", 0, 0, 0.2483]], "relaxed_in": "r²SCAN", "starting_structure": "a calculated one from the Alexandria database"}, "ground_state": {"method": "r²SCAN", "program": "dft", "energy_above_hull_meV_per_atom": 44, "magnetic_order": "none"}, "notes_on_the_results": {"notes": ["The free electrons' plasma energy is 4.31 eV (4.6 across c and 3.7 along c). The plasmon is given for light polarised across c, where the crystal conducts best. With the transitions between bands, the lowest plasmon lies at 12.06 eV, where that polarisation's ε₁ rises through zero and ε₂, with the free electrons' part, is 1.3.", "For light polarised across c, the ε₂ of the transitions between bands is already over 1 at 0.3 eV, the lowest energy that is looked at, so no onset is given. A clear window, in which it stays under 1 just above the plasmon, is looked for only where the plasmon lies under 5 eV.", "At 633 nm, depending on the polarisation, it reflects 64% across c and 61% along c, a contrast of 3 points.", "The absorption of a small sphere of it in water has no strong, clear peak between 0.5 and 5 eV, but rises to 92 μm² per μm³ by 5 eV. The sphere's plasmon needs ε₁ near −3.5 and a small ε₂.", "From 1.69 eV to 1.94 eV, ε₁ is negative for one polarisation and positive for another, and that is the widest of several such stretches. But to count as hyperbolic it has to be larger in size than ε₂ in both, and no such range is 0.05 eV wide. Within that stretch it comes nearest at 1.80 eV, where ε is −13 + 16i across c and 2.5 + 27i along c."]}, "run_times": {"this_property": ["r²SCAN single point with independent-particle optics (8 atoms, 392 k-points, 126 bands, k·p interpolation between the k-points): 2.1 min on 4 vCPUs (AMD EPYC)."]}}